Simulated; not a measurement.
{"formula": "CrAg3Au12", "space_group": "P4/mmm", "property": "electric field gradients and quadrupole couplings", "method": {"name": "r²SCAN", "program": "dft", "known_error": "These runs use the DFT code's usual PAW data, as the ground state did."}, "notes": ["The gradients are for atoms at rest. Vzz is the tensor's principal value of largest size. A coupling is the size of eQVzz/h, for the isotope's tabulated quadrupole moment Q (Stone, IAEA, INDC(NDS)-0833, 2021). A site's number counts its element's sites in the structure's order.", "Spin–orbit coupling is left out, which can move the gradients at and beside Au. In our tests it moved some heavy elements' by next to nothing, and Bi's in Bi₂Se₃ by over half.", "The gradients are those of the magnetic state, whose order, uneven filling of the orbitals or slight distortion can give a site a gradient or an asymmetry that the structure's symmetry forbids. Where it makes a site's atoms differ, the largest is given. An NQR line leaves out the hyperfine field of that order, which would split it.", "The remaining notes are on the crystal's structure and ground state.", "r²SCAN puts the magnetic metals Cr, Fe and Co too low in energy beside many of their compounds, so one that has been made can seem unstable, most of all where that element is among its competing phases.", "r²SCAN can give a metal moments that are too large, or that the real one lacks, and can choose the wrong order."], "caution": "Some of these results are doubtful; see the notes after them.", "values": {"sites": {"Cr": {"Vzz_1e21_V_per_m2": null}, "Ag1": {"Vzz_1e21_V_per_m2": null}, "Ag2": {"Vzz_1e21_V_per_m2": null}, "Au1": {"Vzz_1e21_V_per_m2": -4.54, "asymmetry": 0.0, "Vzz_axis": "along c", "isotope": "197Au", "quadrupole_coupling_size_MHz": 60.0, "highest_NQR_line_MHz": 30.0}, "Au2": {"Vzz_1e21_V_per_m2": -3.99, "asymmetry": 0.0, "Vzz_axis": "along c", "isotope": "197Au", "quadrupole_coupling_size_MHz": 52.8, "highest_NQR_line_MHz": 26.4}, "Au3": {"Vzz_1e21_V_per_m2": -3.11, "asymmetry": 0.0, "Vzz_axis": "along c", "isotope": "197Au", "quadrupole_coupling_size_MHz": 41.1, "highest_NQR_line_MHz": 20.6}, "Au4": {"Vzz_1e21_V_per_m2": -3.79, "asymmetry": 0.0, "Vzz_axis": "at right angles to c", "isotope": "197Au", "quadrupole_coupling_size_MHz": 50.2, "highest_NQR_line_MHz": 25.1}, "Au5": {"Vzz_1e21_V_per_m2": -3.89, "asymmetry": 0.19, "Vzz_axis": "at right angles to c", "isotope": "197Au", "quadrupole_coupling_size_MHz": 51.4, "highest_NQR_line_MHz": 25.9}}}, "structure": {"cell": {"a": 4.11, "c": 16.427}, "sites": [["Cr", "1a", 0, 0, 0], ["Ag", "1b", 0, 0, 0.5], ["Ag", "2g", 0, 0, 0.249], ["Au", "1c", 0.5, 0.5, 0], ["Au", "1d", 0.5, 0.5, 0.5], ["Au", "2h", 0.5, 0.5, 0.2485], ["Au", "4i", 0, 0.5, 0.1222], ["Au", "4i", 0, 0.5, 0.3743]], "relaxed_in": "r²SCAN", "starting_structure": "a calculated one from the Alexandria database"}, "ground_state": {"method": "r²SCAN", "program": "dft", "energy_above_hull_meV_per_atom": 7, "magnetic_order": "ferromagnetic", "kind_of_order_is_decided_in_this_method": false}, "notes_on_the_results": {"notes": ["In 10²¹ V/m², Vzz comes out as −0.34 (asymmetry 0.00) at Cr, −0.1 (asymmetry 0.00) at Ag1 and +0.12 (asymmetry 0.00) at Ag2. That isn't given as a value, since it changes much with the k-points.", "At Au2, a coarser mesh of k-points changes the gradient by 14%.", "At Au3, a coarser mesh of k-points changes the gradient by 12%.", "At Au4, a coarser mesh of k-points changes the gradient by 17%.", "At Au5, a coarser mesh of k-points changes the gradient by 16%.", "By Löwdin's projections in the DFT code, Au1's d orbitals hold 9.73 electrons, and dxy + dx²−y² − (dxz + dyz)/2 − dz² is 0.00, with z along the axis of Vzz; Au2's d orbitals hold 9.79 electrons, and dxy + dx²−y² − (dxz + dyz)/2 − dz² is +0.01, with z along the axis of Vzz; Au5's d orbitals hold 9.78 electrons, and dxy + dx²−y² − (dxz + dyz)/2 − dz² is +0.01, with z along the axis of Vzz. These counts move charge from anions to cations, so they compare only between sites with like neighbours, and to about 0.03 electron. A positive imbalance makes Vzz more positive, but uneven p orbitals, which aren't counted, often outweigh it.", "The gradient at Au1, Au2, Au3, Au4 and Au5 is less sure than the known error says. Those of linear gold(I) were 11 to 38% too small, and those of square-planar gold(III) up to 1.9 mm/s off, most of all where the measured one is near zero.", "The remaining notes are on the crystal's structure and ground state.", "The magnetic order is undecided, since the lowest states are too close to rank with confidence."]}, "run_times": {"this_property": ["r²SCAN single point with electric field gradients (16 atoms, 676 k-points, spin-polarised): 80 s on 16 vCPUs (Intel Xeon).", "r²SCAN single point with electric field gradients on a coarser k-mesh as a check (16 atoms, 324 k-points, spin-polarised): 1.7 min on 4 vCPUs (Intel Xeon).", "r²SCAN single point (16 atoms, 784 k-points, spin-polarised): 1.8 min on 16 vCPUs (AMD EPYC).", "Together these used 56 vCPU-minutes."]}}